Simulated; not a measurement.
{"material": "ZrAs on AlN(000-1)", "family": "contacts to nitride semiconductors", "design": {"semiconductor": "AlN", "face": "(000-1)", "contact": "ZrAs"}, "name": "ZrAs on AlN(000-1)", "semiconductor": "AlN", "semiconductor_face": "(000-1)", "contact": "ZrAs", "contact_structure": "relaxed from COD 9008970", "contact_space_group": "P6_3/mmc", "spin": "none, so any magnetic order is left out", "terminating_element": null, "segregated_element": null, "method": "Periodic cells of alternating semiconductor and contact, each with two interfaces and its own orientation of the contact, which takes the strain. The learned potential PET-MAD chose each cell's endings and arrangement. Our DFT code then relaxed all but the semiconductor's middle in r²SCAN (PAW, 480 eV). A barrier joins r²SCAN's Fermi level to the bulk's HSE06 band edges through the electrostatic potential in that middle, with spin–orbit coupling in the valence edge. It is the named face's, and the interface energy is the mean of that face's and the opposite one's. The interface energy is against the bulk semiconductor and the strained contact, whose strain energy is the learned potential's, at the chemical potentials given, which are in the middle of any range that is left free, and against the pure element for any added atoms. That with no reservoir has each cell at the potentials that favour it least, of those that the two crystals allow. A relaxation has settled once its forces are under 0.12 eV/Å and the next step promises under 0.03 eV, or once they are under 0.35 eV/Å and two steps have gained under 0.03 eV.", "check_against_measurements": {"summary": "This method failed its comparison with measurements on such contacts. Against published electron barriers of 13 contacts on GaN and AlN, it was 1.16 eV off (root mean square), though studies of n-type and p-type layers differ by more than that among themselves. Within one study, the difference between two contacts was 1.00 eV off, which is worse than the 0.42 eV of predicting none. AlGaN₂, BN, most compounds and interface energies are unchecked. That comparison came before the search was made to favour stoichiometric faces, and a rerun of most of its cases was still worse than predicting none. The calculated gaps of GaN and AlN are 3.15 and 5.61 eV, against a measured 3.43 (Liu et al., MRS Proceedings) and 6.02 (Physical Review B 82, 075208, 2010). So these values are this method's, and aren't known to be a real contact's.", "properties": {}}, "notes": ["with one cell, the barrier is that of the arrangement found, and another search could give a different one", "on this polar face the barrier is rough, as the potential's slope in the semiconductor's middle is followed in a straight line to the face", "arsenic's chemical potential is against its layers as r²SCAN relaxed them, which lie much further apart than in grey arsenic", "every interface is clean and at 0 K; the search lets the outer 3 to 4 Å of each crystal mix, which for a reactive metal can take up most or all of the contact, as that may be only 11 Å thick", "the search is short and can miss the lowest arrangement, and the barriers have no image lowering or band bending", "the k-mesh is shifted to leave out the zone's centre, so states at a band's very edge aren't sampled; a negative barrier means that the Fermi level lies in the band, and its size is rough", "VASP supplied the band edges' small steps from the k-mesh to the true extrema, and the spin–orbit shift", "in choosing the cells, any more or less N than a stoichiometric face has was priced at whichever end of the semiconductor's range of chemical potentials favours it least", "the search could add or remove outer atoms, so the element that meets the contact needn't be the one that usually ends this face"], "electron_barrier_eV": 2.91, "hole_barrier_eV": 2.7, "hse06_band_gap_eV": 5.61, "interface_energy_J_per_m2": 2.15, "interface_energy_with_no_reservoir_J_per_m2": 2.47, "values_are": "means over the cells", "cells_without_a_result": 0, "barrier_standard_error_eV": 0.27, "barrier_standard_error_is": "from the 0.27 eV by which such a contact's cells usually scatter", "chemical_potentials_against_the_elements_eV": {"Al": -1.63, "N": -1.63, "Zr": -1.34, "As": -1.34}, "cells": [{"contact_face": "(0001)", "contact_strains_percent": [-6.4, -6.4], "area_angstrom2": 33.4, "formula": "Al36As21N36Zr20", "electron_barrier_eV": 2.91, "hole_barrier_eV": 2.7, "interface_energy_J_per_m2": 2.15, "rough_electron_barrier_at_the_opposite_face_eV": 2.29, "k_mesh": [6, 6, 1], "largest_force_eV_per_angstrom": 0.092, "relaxation_settled": true, "thickest_mixed_layer_angstrom": 0.0, "contact_atoms": 41, "contact_atoms_over_3.6_angstrom_from_the_semiconductors": 33, "structure_from_the_learned_potential": {"lattice_angstrom": [[6.212, 0.0, 0.0], [3.106, 5.38, 0.0], [2.575, -0.913, 47.034]], "species": ["Zr", "Zr", "Zr", "As", "As", "As", "Al", "Al", "Al", "Al", "N", "N", "N", "N", "Al", "Al", "Al", "Al", "N", "N", "N", "N", "Al", "Al", "Al", "Al", "N", "N", "N", "N", "Al", "Al", "Al", "Al", "N", "N", "N", "N", "Al", "Al", "Al", "Al", "N", "N", "N", "N", "Al", "Al", "Al", "Al", "N", "N", "N", "N", "Al", "Al", "Al", "Al", "N", "N", "N", "N", "Al", "Al", "Al", "Al", "N", "N", "N", "N", "Al", "Al", "Al", "Al", "N", "N", "N", "N", "Zr", "Zr", "As", "As", "As", "Zr", "Zr", "Zr", "As", "As", "As", "Zr", "Zr", "Zr", "As", "As", "As", "Zr", "Zr", "Zr", "As", "As", "As", "Zr", "Zr", "Zr", "As", "As", "As", "Zr", "Zr", "Zr", "As", "As", "As"], "cartesian_positions_angstrom": [[6.23, 3.581, -14.337], [3.124, 1.784, -14.246], [3.126, 5.374, -14.017], [4.259, 3.496, -12.541], [7.285, 1.916, -12.54], [7.15, 5.326, -12.536], [6.211, 0.001, -10.363], [7.723, 2.631, -10.198], [6.286, 5.37, -10.2], [4.632, 2.757, -10.199], [3.032, 3.607, -9.676], [1.574, 0.82, -9.675], [4.713, 0.952, -9.672], [6.214, 3.586, -9.644], [3.082, 3.597, -7.739], [1.556, 0.87, -7.739], [4.68, 0.913, -7.737], [6.212, 3.586, -7.719], [1.548, 2.669, -7.184], [4.645, 2.705, -7.184], [3.126, 0.004, -7.183], [6.212, -0.0, -7.168], [0.001, -0.0, -5.255], [7.765, 2.683, -5.262], [6.218, 5.382, -5.261], [4.654, 2.694, -5.262], [4.661, 0.901, -4.691], [6.212, 3.586, -4.696], [1.556, 0.892, -4.691], [3.101, 3.585, -4.69], [4.659, 0.897, -2.781], [6.212, 3.586, -2.781], [1.553, 0.897, -2.781], [3.106, 3.586, -2.781], [0.0, 0.0, -2.193], [7.765, 2.69, -2.193], [6.212, 5.38, -2.193], [4.659, 2.69, -2.193], [0.0, 0.0, -0.294], [7.765, 2.69, -0.294], [6.212, 5.38, -0.294], [4.659, 2.69, -0.294], [4.659, 0.897, 0.294], [6.212, 3.586, 0.294], [1.553, 0.897, 0.294], [3.106, 3.586, 0.294], [4.659, 0.897, 2.193], [6.212, 3.586, 2.193], [1.553, 0.897, 2.193], [3.106, 3.586, 2.193], [0.0, 0.0, 2.781], [7.765, 2.69, 2.781], [6.212, 5.38, 2.781], [4.659, 2.69, 2.781], [-0.001, -0.002, 4.677], [7.765, 2.692, 4.677], [6.216, 5.378, 4.677], [4.66, 2.69, 4.667], [4.66, 0.904, 5.286], [6.205, 3.582, 5.286], [1.553, 0.896, 5.259], [3.112, 3.581, 5.286], [1.553, 0.896, 7.131], [4.662, 0.919, 7.178], [3.124, 3.572, 7.178], [6.191, 3.577, 7.178], [7.761, 2.684, 7.739], [3.105, 0.004, 7.739], [3.111, 5.377, 7.738], [4.659, 2.69, 7.888], [7.756, 2.68, 9.594], [3.115, 5.374, 9.594], [3.109, 0.01, 9.595], [4.66, 2.69, 9.888], [1.554, 0.893, 10.208], [3.016, 3.621, 10.33], [4.675, 0.8, 10.331], [6.288, 3.646, 10.333], [7.766, 4.471, 11.894], [1.555, 0.867, 12.332], [6.603, 2.708, 13.624], [3.726, 0.965, 13.632], [3.652, 4.322, 13.634], [5.715, 0.852, 15.33], [5.708, 4.485, 15.331], [2.558, 2.66, 15.332], [1.556, 0.87, 17.158], [4.662, 2.665, 17.126], [7.768, 4.459, 17.145], [5.697, 4.451, 18.963], [5.692, 0.876, 18.964], [2.598, 2.668, 18.963], [3.625, 0.869, 20.608], [6.737, 2.663, 20.608], [3.628, 4.461, 20.608], [1.557, 0.872, 22.253], [4.662, 2.664, 22.249], [7.77, 4.458, 22.251], [5.699, 4.456, 24.076], [5.698, 0.871, 24.08], [2.594, 2.664, 24.082], [1.559, 0.867, 25.907], [4.668, 2.67, 25.908], [7.764, 4.461, 25.907], [3.632, 0.883, 27.552], [6.743, 2.658, 27.552], [3.618, 4.457, 27.552], [5.698, 4.461, 29.164], [5.699, 0.875, 29.2], [2.594, 2.668, 29.211], [1.568, 0.823, 31.015], [4.702, 2.7, 31.016], [7.721, 4.475, 31.014]]}, "structure_relaxed_in_r2scan": {"lattice_angstrom": [[6.212, 0.0, 0.0], [3.106, 5.38, 0.0], [2.582, -0.907, 46.831]], "species": ["Zr", "Zr", "Zr", "As", "As", "As", "Al", "Al", "Al", "Al", "N", "N", "N", "N", "Al", "Al", "Al", "Al", "N", "N", "N", "N", "Al", "Al", "Al", "Al", "N", "N", "N", "N", "Al", "Al", "Al", "Al", "N", "N", "N", "N", "Al", "Al", "Al", "Al", "N", "N", "N", "N", "Al", "Al", "Al", "Al", "N", "N", "N", "N", "Al", "Al", "Al", "Al", "N", "N", "N", "N", "Al", "Al", "Al", "Al", "N", "N", "N", "N", "Al", "Al", "Al", "Al", "N", "N", "N", "N", "Zr", "Zr", "As", "As", "As", "Zr", "Zr", "Zr", "As", "As", "As", "Zr", "Zr", "Zr", "As", "As", "As", "Zr", "Zr", "Zr", "As", "As", "As", "Zr", "Zr", "Zr", "As", "As", "As", "Zr", "Zr", "Zr", "As", "As", "As"], "cartesian_positions_angstrom": [[6.214, 3.584, -14.336], [3.113, 1.791, -14.212], [3.111, 5.377, -14.024], [4.245, 3.534, -12.529], [7.246, 1.902, -12.529], [7.158, 5.315, -12.527], [6.211, 0.0, -10.397], [7.722, 2.634, -10.223], [6.282, 5.37, -10.222], [4.632, 2.755, -10.223], [3.032, 3.604, -9.671], [1.576, 0.823, -9.671], [4.711, 0.953, -9.67], [6.212, 3.586, -9.636], [3.081, 3.596, -7.762], [1.557, 0.87, -7.762], [4.68, 0.914, -7.761], [6.212, 3.586, -7.74], [1.546, 2.67, -7.176], [4.645, 2.706, -7.176], [3.126, 0.004, -7.176], [6.212, -0.0, -7.166], [0.0, -0.0, -5.266], [7.764, 2.683, -5.27], [6.218, 5.382, -5.27], [4.654, 2.694, -5.27], [4.661, 0.901, -4.682], [6.212, 3.586, -4.687], [1.556, 0.892, -4.682], [3.101, 3.586, -4.682], [4.659, 0.897, -2.781], [6.212, 3.586, -2.781], [1.553, 0.897, -2.781], [3.106, 3.586, -2.781], [0.0, 0.0, -2.193], [7.765, 2.69, -2.193], [6.212, 5.38, -2.193], [4.659, 2.69, -2.193], [0.0, 0.0, -0.294], [7.765, 2.69, -0.294], [6.212, 5.38, -0.294], [4.659, 2.69, -0.294], [4.659, 0.897, 0.294], [6.212, 3.586, 0.294], [1.553, 0.897, 0.294], [3.106, 3.586, 0.294], [4.659, 0.897, 2.193], [6.212, 3.586, 2.193], [1.553, 0.897, 2.193], [3.106, 3.586, 2.193], [0.0, 0.0, 2.781], [7.765, 2.69, 2.781], [6.212, 5.38, 2.781], [4.659, 2.69, 2.781], [-0.002, -0.003, 4.687], [7.764, 2.692, 4.687], [6.215, 5.378, 4.687], [4.659, 2.689, 4.677], [4.66, 0.903, 5.276], [6.205, 3.583, 5.276], [1.553, 0.896, 5.253], [3.112, 3.581, 5.276], [1.553, 0.895, 7.142], [4.663, 0.918, 7.185], [3.124, 3.57, 7.186], [6.191, 3.576, 7.185], [7.76, 2.685, 7.722], [3.106, 0.004, 7.722], [3.111, 5.376, 7.721], [4.659, 2.688, 7.865], [7.754, 2.688, 9.597], [3.11, 5.367, 9.596], [3.114, 0.007, 9.597], [4.659, 2.687, 9.89], [1.554, 0.894, 10.175], [3.021, 3.614, 10.301], [4.678, 0.805, 10.302], [6.281, 3.644, 10.304], [7.764, 4.473, 11.942], [1.554, 0.88, 12.292], [6.638, 2.712, 13.637], [3.703, 0.944, 13.637], [3.637, 4.368, 13.639], [5.71, 0.879, 15.339], [5.689, 4.482, 15.338], [2.579, 2.663, 15.338], [1.554, 0.882, 17.144], [4.659, 2.674, 17.111], [7.764, 4.468, 17.12], [5.697, 4.464, 18.923], [5.69, 0.88, 18.92], [2.591, 2.679, 18.922], [3.622, 0.879, 20.552], [6.732, 2.672, 20.551], [3.626, 4.469, 20.553], [1.554, 0.88, 22.184], [4.66, 2.672, 22.184], [7.767, 4.466, 22.183], [5.696, 4.466, 23.981], [5.694, 0.879, 23.982], [2.59, 2.674, 23.985], [1.555, 0.875, 25.782], [4.665, 2.674, 25.783], [7.762, 4.466, 25.784], [3.626, 0.888, 27.415], [6.738, 2.666, 27.414], [3.617, 4.463, 27.416], [5.698, 4.463, 29.035], [5.692, 0.882, 29.055], [2.589, 2.676, 29.063], [1.555, 0.838, 30.837], [4.694, 2.697, 30.84], [7.727, 4.49, 30.84]]}}], "notes_on_the_results": {"notes": ["the search could add or remove atoms at the chemical potentials given, as if from a reservoir, and the interface energy includes what that gained; had the two crystals been their only source, with pure elements left over, the same cells would give 2.47 J/m², or less if those elements reacted in turn"]}, "run_times": ["structure search with the learned potential PET-MAD (113 atoms): 562 s on 16 vCPUs (AMD EPYC).", "r²SCAN relaxation in our DFT code (113 atoms): 280 s on 16 vCPUs (AMD EPYC).", "r²SCAN single point in our DFT code (113 atoms): 1,018 s on 16 vCPUs (Intel Xeon)."]}